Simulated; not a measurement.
{"formula": "ThOSe", "space_group": "P4/nmm", "property": "the gap and the moments in a hybrid functional", "method": {"name": "a hybrid functional, starting from the crystal as relaxed in r²SCAN", "program": "dft", "settings": {"hybrid": "r2SCANh"}, "run_in": "r²SCANh", "as_run": ["The DFT code calculated the crystal as relaxed in r²SCAN, with no atom moved, in r²SCANh, which has 10% exact exchange at every range, with the rest of exchange and correlation from r²SCAN."], "in_general": "Bands and any moments are made self-consistent in the hybrid from the ground state's magnetic order, with atoms held and without spin–orbit coupling. The less a crystal screens, the more exact exchange it needs. In our tests against 125 nonmagnetic solids' measured gaps, HSE06 was mostly nearer where PBE0 gave under 5 eV, which averaged 0.5 too wide. PBE0 was nearer above. Beyond 6.5 eV both fell short. The DFT code gives the levels and the moments, and our own scripts find the band edges among them."}, "notes": ["The DFT code calculated the crystal as relaxed in r²SCAN, with no atom moved, in r²SCANh, which has 10% exact exchange at every range, with the rest of exchange and correlation from r²SCAN."], "values": {"band_gap_by_r²SCANh_in_eV": 1.77}, "structure": {"origin_choice": 2, "cell": {"a": 4.038, "c": 7.071}, "sites": [["Th", "2c", 0.25, 0.25, 0.1876], ["O", "2a", 0.75, 0.25, 0], ["Se", "2c", 0.25, 0.25, 0.6384]], "relaxed_in": "r²SCAN", "starting_structure": "a measured one from the Crystallography Open Database"}, "notes_on_the_results": {"notes": ["Band gap (r²SCANh): 1.77 eV, direct, at Γ. r²SCAN's own gap is 1.23 eV, and direct."]}, "run_times": {"this_calculation": ["r²SCANh single point (6 atoms, 128 k-points): 34 s on 16 vCPUs (Intel Xeon)."]}}